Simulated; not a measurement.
{"formula": "CaBeSi2O6", "space_group": "C2/c", "property": "band gap", "method": {"name": "HSE06, without phonons or spin–orbit coupling, but for the values that name the coupling", "program": "dft"}, "notes": ["Coordinates of k are in the reciprocal axes of the conventional cell."], "structure": {"cell": {"a": 9.79, "b": 9.598, "c": 5.443, "beta": 115.25}, "sites": [["Ca", "4e", 0, 0.1231, 0.25], ["Be", "4e", 0, 0.7958, 0.25], ["Si", "8f", 0.1948, 0.4169, 0.152], ["O", "8f", 0.0948, 0.2792, 0.0381], ["O", "8f", 0.1216, 0.0985, 0.7072], ["O", "8f", 0.1584, 0.4726, 0.4036]], "relaxed_in": "r²SCAN", "starting_structure": "a calculated one from the Alexandria database"}, "values": {"band_gap_eV": 6.83, "gap_type": "indirect", "valence_top_at": "zone-boundary point k = (0, 1, 0)", "conduction_bottom_at": "Γ", "least_direct_gap_eV": 6.88, "least_direct_gap_at": "Γ", "band_gap_with_spin_orbit_eV": 6.83}, "ground_state": {"method": "r²SCAN", "program": "dft", "energy_above_hull_meV_per_atom": 36, "band_gap_eV": 5.65, "magnetic_order": "none"}, "notes_on_the_results": {"notes": ["Spin–orbit coupling doesn't change the gap in r²SCAN on this structure, and so is taken not to change HSE06's."], "on_the_method": {"known_error": "In our tests on 19 crystals other than halides to which it gave over 6 eV, HSE06 missed the measured gap, mostly an edge of absorption, by 0.65 eV on average, and was usually too narrow."}}, "run_times": {"this_property": ["HSE06 single point with band energies (20 atoms, 24 k-points, bands at 3 k-points): 9 s on 16 vCPUs (AMD EPYC).", "r²SCAN+SOC single point with band energies (20 atoms, 40 k-points, with a search for the band edges over many further k-points): 20 s on 16 vCPUs (Intel Xeon).", "Together these used 7.7 vCPU-minutes.", "Of these, the runs added for a study of the band edges with spin–orbit coupling (methods run: r²SCAN+SOC) used 5.3 vCPU-minutes.", "A calculation may also rest on runs that weren't added for it."]}}